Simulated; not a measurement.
{"formula": "Ba3SrSb2O9", "space_group": "P-1", "property": "point defect", "of": {"defect": "Sb vacancy", "site": ["Sb", "2i", 0.3087, 0.6493, 0.344]}, "method": {"name": "r²SCAN supercell at one k-point, searched from several starting structures in PBEsol, corrected for its size, and set against HSE06's band edges", "program": "VASP 6.6.1, with our DFT code for the band edges and the permittivity, and pydefect 0.10.1 for the correction"}, "notes": ["Only the nearest neighbours are listed, so longer bonds may be left out.", "The remaining notes are on the crystal's structure and ground state.", "The gap in r²SCAN is typically 20 to 30% too narrow, by our tests."], "caution": "Some of these results are doubtful; see the notes after them.", "structure": {"cell": {"a": 6.114, "b": 6.118, "c": 15.173, "alpha": 90.17, "beta": 91.99, "gamma": 119.79}, "sites": [["Ba", "2i", 0.0115, 1.005, 0.2498], ["Ba", "2i", 0.3087, 0.6465, 0.9067], ["Ba", "2i", 0.3567, 0.6781, 0.5976], ["Sr", "1a", 0, 0, 0], ["Sr", "1b", 0, 0, 0.5], ["Sb", "2i", 0.3087, 0.6493, 0.344], ["Sb", "2i", 0.3591, 0.6874, 0.1562], ["O", "2i", 0.0542, 0.5641, 0.2346], ["O", "2i", 0.0815, 0.327, 0.3939], ["O", "2i", 0.1761, 0.8421, 0.3981], ["O", "2i", 0.1774, 0.3999, 0.0767], ["O", "2i", 0.2756, 0.908, 0.0906], ["O", "2i", 0.3131, 0.1996, 0.891], ["O", "2i", 0.4151, 0.2602, 0.5713], ["O", "2i", 0.4378, 0.486, 0.2544], ["O", "2i", 0.5151, 0.9468, 0.2612]], "relaxed_in": "r²SCAN", "starting_structure": "a measured one from the Crystallography Open Database"}, "values": {"stable_charges": null, "transition_levels": null, "formation_energy_with_fermi_level_at_valence_band_top_eV": null, "formation_energy_with_fermi_level_in_mid_gap_eV": null}, "ground_state": {"method": "r²SCAN", "program": "our DFT code", "energy_above_hull_meV_per_atom": 0, "magnetic_order": "none"}, "notes_on_the_results": {"notes": ["Charges from +3 to −5 were calculated, in a supercell of 90 atoms whose images lie 10.6 Å apart. There, at one mean-value k-point, away from Γ, VASP relaxed 87 defect structures with PBEsol, and then, with r²SCAN, the best at each charge that the defect held. A relaxation stops, often at its first step in the second functional, once it is predicted to gain under 4 meV more in the first or 8 meV in the second, and that gain is counted. One that runs out of steps may have up to 50 meV left. The size correction (after Kumagai and Oba) uses a static permittivity of 16 to 28 by axis. Of two sites it is on the one that is lowest at a charge of −5, by 0.03 eV in PBEsol. Its other charges were started only there, and on another site its levels may differ.", "The band edges are HSE06's, by our DFT code, 5.1 eV apart. Aligned by the mean electrostatic potential, HSE06's valence-band top lies 0.80 eV below r²SCAN's, and its conduction-band bottom 0.24 eV above r²SCAN's, whose gap is 4.09 eV with the supercell's settings. These values leave out spin–orbit coupling, which hardly changes the ground state's gap. Unless it is said below, a deep level stays put while those edges move, so its depth changes by that edge's shift.", "The defect's levels aren't settled, since at a charge of +1, 0, −1 and −3 a run didn't finish or didn't settle.", "The study goes on without counting those runs of the defect, so none of the numbers below is settled. As the Fermi level rises through the gap, the defect's charge goes from +3 to +2, then +1, then 0, then −1, then −3, then −5. (+3/+2) lies 0.80 eV above the valence-band top and 4.33 eV below the conduction-band bottom. (+2/+1) lies 1.09 eV above the valence-band top and 4.03 eV below the conduction-band bottom. (+1/0) lies 1.46 eV above the valence-band top and 3.67 eV below the conduction-band bottom. (0/−1) lies 1.89 eV above the valence-band top and 3.23 eV below the conduction-band bottom. (−1/−3) lies 2.71 eV above the valence-band top and 2.42 eV below the conduction-band bottom. It takes more than one electron at once (negative U), and there the charge −2 lies 0.10 eV higher. (−3/−5) lies 3.33 eV above the valence-band top and 1.79 eV below the conduction-band bottom. It takes more than one electron at once (negative U), and there the charge −4 lies 0.40 eV higher.", "At a charge of −5, one Ba atom nearby moves 1.2 Å towards the site, and then has 5 O at 2.56 to 2.93 Å, while one other Ba atom moves 0.7 Å towards the site. At a charge of −3, one O atom nearby moves 1.0 Å, and then has 1 O at 1.50 Å, while 4 other O atoms move 0.6 to 0.8 Å. At a charge of −1, one O atom nearby moves 1.3 Å towards the site, and then has 2 O at 1.44 to 1.47 Å, while one other O atom moves 0.7 Å. At a charge of 0, with one unpaired electron and 82% of the atoms' spin on two O, one O atom nearby moves 1.3 Å, and then has 1 O at 1.37 Å, while one other O atom moves 1.2 Å, and 4 atoms have between them formed 2 O–O bonds of 1.37 to 1.47 Å. At a charge of +1, one O atom nearby moves 1.3 Å, and then has 1 O at 1.37 Å, while 2 other O atoms move 0.7 to 1.1 Å, and 4 atoms have between them formed 2 O–O bonds of 1.37 to 1.40 Å.", "Formation energy, not settled: 3.34 eV with the Fermi level in mid-gap (0.67 eV at the valence-band top and −7.64 eV at the conduction-band bottom), under the conditions of growth that favour the defect most, with a chemical potential, counted from the element at 0 K, of −5.05 eV for Sb, in equilibrium with O₂ gas at 1000 K and 1 bar, solid BaO from the Materials Project and solid SrO from the Materials Project. Under the conditions that favour it least, it costs 4.95 eV more. Where the energy is below zero, the defect would form until it had moved the Fermi level.", "At a charge of −3 the defect can capture a hole from the valence-band top, which frees 2.61 eV. Its luminescence isn't settled, since its levels aren't, so these numbers are only for information. The atoms then move, by 4.9 amu^½ Å in mass-weighted distance, and give 0.99 eV to phonons, so the emission peaks at 1.61 eV. Of that relaxation, 0.39 eV is the correction for the cell's size, mostly for the ions' polarisation beyond it. The motion and its forces are only those within the cell. By the forces that set off that motion, the phonons' mean energy is 44 meV, and so the Huang–Rhys factor is 23. That makes the band 0.49 eV wide at half its height in the cold, and 0.59 eV at 300 K. The two states' parabolas cross 0.66 eV up, which is the classical barrier to capture without light. Any error in HSE06's gap passes into these energies. This capture is at the level (−2/−3), 2.61 eV above the valence-band top and 2.52 eV below the conduction-band bottom. That isn't among the levels above, since the state at a charge of −2 misses being stable by 0.10 eV where it comes nearest. In that state, with one unpaired electron and 92% of the atoms' spin on three O, one O atom nearby moves 1.0 Å, and then has 1 O at 1.39 Å, while 3 other O atoms move 0.5 to 0.9 Å.", "At a charge of +1, 0, −1, −2 and −3 at least one starting structure didn't settle, or rearranged the whole cell, and is left out. At a charge of −3 or above, the vacancy's holes can bond the anions around it in many ways. So further starting structures brought those anions together, or moved one towards the empty site. The most promising new structures, if any, were also relaxed in r²SCAN, and count where it finds them clearly lower. A still lower one isn't ruled out. At a charge of −5 the correction for the cell's size is 3.5 eV. It takes the charge as a point, and hasn't been tested here at so high a charge, so what rests on that state is less sure than usual."], "on_the_method": {"known_error": "This sort of defect wasn't checked systematically, but donors' levels deeper than 0.1 eV were 0.4 eV from measured ones on average, and anion vacancies' 0.6 eV; formation energies were 0.5 eV off for Schottky and Frenkel pairs, nearly all in halides, and a like calculation of neutral oxygen vacancies was 0.8 eV off."}}, "run_times": {"this_property": ["Our DFT code, r²SCAN single point (30 atoms, 24 k-points): 8 s on 16 vCPUs (Intel Xeon).", "Our DFT code, HSE06 single point with band energies (30 atoms, 12 k-points, bands at 4 k-points): 5.0 min on 16 vCPUs (Intel Xeon).", "Our DFT code, r²SCAN single point with band energies (30 atoms, 50 k-points, bands at 4 k-points): 22 s on 16 vCPUs (Intel Xeon).", "Our DFT code, r²SCAN DFPT Γ-point phonons, permittivity and Born charges with their ground state (30 atoms, 24 k-points, further k-points of its own for the field's response): 2.7 min on 16 vCPUs (AMD EPYC).", "pydefect, finite-size charge corrections, 86 runs: 2 to 4 s each on 4 vCPUs, summing to 3.8 min.", "Its runs, timed or not, include those on the perfect crystal, and any on an element, but not those behind its hull of competing phases."]}}